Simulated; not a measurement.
{"formula": "Cu6Zn5Al", "space_group": "Cmmm", "property": "plasma frequency and Fermi velocity", "method": {"name": "r²SCAN", "program": "The DFT code and BoltzTraP2 26.3.1", "known_error": "In our tests on 28 metals, its plasma frequencies missed the measured ones by 13% in the median and were mostly too high, most of all in the magnets Fe and FeSn, at 1.7 and 2.6 times the measured."}, "notes": ["BoltzTraP2 interpolated the bands from 4232 irreducible k-points. The sums over the Fermi surface are at 300 K, without spin–orbit coupling. The plasma frequency is Drude's, unscreened. All electrons are taken to have one mean free path λ, which isn't calculated. Correlations that make electrons heavier are left out."], "values": {"plasma_frequency_eV": 8.66, "rms_fermi_velocity_1e5_m_per_s": 12.8, "resistivity_times_mean_free_path_1e-16_ohm_m2": 8.56, "lowest_plasma_frequency_eV": 8.46, "highest_plasma_frequency_eV": 8.92, "resistivity_times_mean_free_path_along_best_axis_1e-16_ohm_m2": 8.07, "resistivity_times_mean_free_path_along_worst_axis_1e-16_ohm_m2": 8.85}, "structure": {"cell": {"a": 4.15, "b": 12.443, "c": 5.81}, "sites": [["Cu", "4k", 0, 0, 0.25], ["Cu", "8n", 0, 0.3333, 0.2501], ["Zn", "2b", 0.5, 0, 0], ["Zn", "4i", 0, 0.1669, 0], ["Zn", "4j", 0, 0.1667, 0.5], ["Al", "2c", 0.5, 0, 0.5]], "relaxed_in": "r²SCAN", "starting_structure": "a calculated one from the Alexandria database"}, "ground_state": {"method": "r²SCAN", "program": "dft", "energy_above_hull_meV_per_atom": 14, "magnetic_order": "none"}, "notes_on_the_results": {"notes": ["The plasma frequency is 8.92 eV along a, 8.61 along b and 8.46 along c, with a root mean square of 8.66. On their own k-mesh, these sums have 0.22 states per eV and atom at the Fermi level.", "The resistivity times λ is 8.07 × 10⁻¹⁶ Ω m² along a, 8.79 along b and 8.85 along c, with a harmonic mean of 8.56."]}, "run_times": {"this_property": ["r²SCAN single point with band energies, 14 runs (12 atoms, 320 k-points): from 9 s (bands at 99 k-points) to 25 s (bands at 846 k-points) on 16 vCPUs (AMD EPYC), summing to 4.6 min.", "BoltzTraP2, band interpolation and Boltzmann transport, 4 runs (12 atoms): from 11 s (6 bands, 99 irreducible k-points) to 31 s (8 bands, 1,576 irreducible k-points) on 4 vCPUs (AMD EPYC), summing to 73 s.", "BoltzTraP2, band interpolation and Boltzmann transport (12 atoms, 8 bands, 4,232 irreducible k-points): 82 s on 32 vCPUs (AMD EPYC).", "Together these used 2.0 vCPU-hours."]}}